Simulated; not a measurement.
{"formula": "PbSe", "space_group": "Fm-3m", "property": "point defect", "of": {"defect": "O on Se's site"}, "method": {"name": "HSE06 supercell at one k-point, with the atoms held where r²SCAN+rVV10 left them after a search in PBEsol, and corrected for its size", "program": "VASP 6.6.1, with our DFT code for the band gap and the permittivities, and pydefect 0.10.1 for the correction", "known_error": "This sort of defect wasn't checked systematically, but donors' levels deeper than 0.1 eV were 0.3 eV from measured ones on average, and anion vacancies' 0.5 eV."}, "notes": ["Charges from +2 to −2 were calculated, in a supercell of 54 atoms whose images lie 13.0 Å apart. There, at one mean-value k-point, away from Γ, VASP relaxed 18 defect structures with PBEsol, and then, with r²SCAN+rVV10, the best at each charge that the defect held. A relaxation stops, often at its first step in the second functional, once it is predicted to gain under 4 meV more in the first or 8 meV in the second, and that gain is counted. One that runs out of steps may have up to 50 meV left. The size correction (after Kumagai and Oba) uses a static permittivity of over 200.", "An electron that might trap itself beside it wasn't sought. Only the nearest neighbours are listed, so longer bonds may be left out.", "The remaining notes are on the crystal's structure and ground state.", "Without spin–orbit coupling, the gap in r²SCAN+rVV10 of a compound of Pb, Bi or Po can be far wider than the real one, as it is in PbTe and Bi₂Te₃.", "With spin–orbit coupling a gap in r²SCAN+rVV10 is usually too narrow, so it needn't be nearer the real one than the gap without."], "structure": {"cell": {"a": 6.14}, "sites": [["Pb", "4a", 0, 0, 0], ["Se", "4b", 0.5, 0.5, 0.5]], "relaxed_in": "r²SCAN+rVV10", "starting_structure": "a calculated one from the Materials Project"}, "values": {"host_band_gap_eV": 0.72, "stable_charges": [0], "transition_levels": []}, "ground_state": {"method": "r²SCAN+rVV10", "program": "our DFT code", "energy_above_hull_meV_per_atom": 0, "magnetic_order": "none"}, "notes_on_the_results": {"notes": ["VASP then ran HSE06 on one of the defect's structures and on the perfect cell, with the atoms held. Those are the states that were stable in r²SCAN or might become so, and the hybrid hasn't tested any other charge. The valence-band top is the perfect cell's highest level, moved by r²SCAN's step from its k-point to the true top, and the gap of 0.7 eV is HSE06's by our DFT code. Spin–orbit coupling is left out, and may narrow that gap by up to about 1 eV.", "The defect is neutral at every Fermi level, with no level found in the gap. No positive state was found to be stable in the gap. No negative state was found to be stable in the gap.", "Counting from the valence-band top, the study from r²SCAN+rVV10's energies, in the same gap, has no level in the gap.", "At a charge of 0, it has 3 Pb at 2.31 to 2.35 Å, where Se had 6 Pb at 3.07 Å (of which 3 Pb are now 3.63 to 3.70 Å away), and lies 0.7 Å off the site.", "The remaining notes are on the crystal's structure and ground state.", "The crystal's relaxation began in space group Pnma with 8 atoms in the primitive cell, and ended within 0.03 Å of the higher symmetry of space group Fm-3m.", "An estimate puts this formula's other structure higher. It rests on a stored DFT result in our DFT code's r²SCAN+rVV10."]}, "run_times": {"this_property": ["Our DFT code, r²SCAN single point, 2 runs (2 atoms): 3 s (6×6×6 k-mesh) and 4 s (9×9×9 k-mesh) on 4 vCPUs (AMD EPYC).", "Our DFT code, r²SCAN single point with band energies, 3 runs (2 atoms, 7×7×7 k-mesh): from 3 s (bands at 73 k-points) to 4 s (bands at 4 k-points) on 4 vCPUs (AMD EPYC), summing to 10 s.", "Our DFT code, HSE06 single point (2 atoms, 6×6×6 k-mesh): 6 s on 16 vCPUs (AMD EPYC).", "Our DFT code, r²SCAN DFPT Γ-point phonons, permittivity and Born charges with their ground state (2 atoms, 9×9×9 k-mesh, further k-points of its own for the field's response): 20 s on 4 vCPUs (AMD EPYC).", "Our DFT code, r²SCAN DFPT Γ-point phonons with their ground state (2 atoms, 14×14×14 k-mesh): 7 s on 16 vCPUs (AMD EPYC).", "pydefect, finite-size charge corrections, 15 runs: 2 to 3 s each on 4 vCPUs (AMD EPYC), summing to 38 s.", "Its runs, timed or not, include those on the perfect crystal, and the semilocal search for the defect's structures."]}}